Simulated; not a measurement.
{"formula": "In2NpSbO8", "space_group": "Cmmm", "property": "band gap", "method": {"name": "HSE06, without phonons or spin–orbit coupling", "program": "dft", "known_error": "We have no test on such magnets, and in our tests on four magnetic dioxides of actinides HSE06 missed the measured gap by 0.3 eV on average."}, "notes": ["Whether the gap is direct is judged in the zone of the magnetic cell, which is twice as large as the crystal's primitive cell and folds its bands.", "Spin–orbit coupling, which is left out, splits a partly filled f shell, and may change this gap markedly.", "The remaining notes are on the crystal's structure and ground state.", "A partly filled 5f shell has several states in r²SCAN, and a calculation can end in one that is up to 0.1 eV per atom above the lowest, with another gap and another ranking of the magnetic orders.", "The ground state's moments on neptunium are the spins alone, without the orbital moments that spin–orbit coupling brings. The real moments on neptunium, and their order, may be quite different, or they may vanish.", "r²SCAN puts the filled 5f levels of neptunium too high and the empty ones too low, so the real gap may be much wider than r²SCAN's, as it was by 1.5 to 2 eV in our tests of three dioxides.", "r²SCAN can choose the wrong magnetic order, or give one to a crystal that really has none."], "values": {"band_gap_eV": 3.15, "gap_type": "indirect", "least_direct_gap_eV": 3.25, "band_gap_with_spin_orbit_eV": null}, "structure": {"cell": {"a": 6.723, "b": 6.865, "c": 6.757}, "sites": [["In", "4k", 0, 0, 0.2624], ["Np", "2b", 0.5, 0, 0], ["Sb", "2c", 0.5, 0, 0.5], ["O", "4g", 0.1973, 0, 0], ["O", "4h", 0.2088, 0, 0.5], ["O", "8n", 0, 0.3136, 0.2695]], "relaxed_in": "r²SCAN", "starting_structure": "a calculated one from the Alexandria database"}, "ground_state": {"method": "r²SCAN", "program": "dft", "energy_above_hull_meV_per_atom": 37, "band_gap_eV": 1.16, "band_gap_with_spin_orbit_eV": 1.04, "magnetic_order": "antiferromagnetic"}, "notes_on_the_results": {"notes": ["HSE06 with spin–orbit coupling isn't set up here for magnets. The change that the coupling makes in r²SCAN would leave a gap of 3.02 eV, but what it does to this partly filled shell there needn't hold in HSE06."]}, "run_times": {"this_property": ["HSE06 single point with band energies, 2 runs (24 atoms, 30 k-points, bands at 6 k-points, spin-polarised): 8.8 to 12 min each on 16 vCPUs (Intel Xeon).", "PBEsol+U single point, 2 runs (24 atoms, 12 k-points, spin-polarised): 22 to 26 s each on 4 vCPUs (Intel Xeon).", "PBEsol+U search for the lowest filling of the orbitals (24 atoms, 12 k-points, spin-polarised, light settings): 3.0 min on 4 vCPUs (Intel Xeon).", "Together these used 5.7 vCPU-hours."]}}